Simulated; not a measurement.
{"formula": "K2CdBr4", "space_group": "P2_1", "property": "refractive index and optical absorption", "method": {"name": "r²SCAN+rVV10 by independent particles, moved to HSE06's gap, without excitons, local fields, phonons or spin–orbit coupling", "program": "dft", "known_error": "In our tests on 54 crystals with direct gaps over 1.2 eV, it missed the refractive index measured below the gap by 3% on average, while Abbe numbers were about a quarter too high, and absorption near the edge was often only half the measured."}, "notes": ["The onsets rest on HSE06's gap, which is too narrow in such halides, and leave out excitons, which lower a real edge and so take back part of that error. In our tests on five, that gap lay from 1.5 eV under the measured edge of absorption to 0.3 above it.", "The remaining notes are on the crystal's structure and ground state.", "The gap of a halide in r²SCAN+rVV10 is typically 25 to 35% too narrow, by our tests."], "caution": "Some of these results are doubtful; see the notes after them.", "structure": {"cell": {"a": 7.555, "b": 7.569, "c": 8.744, "beta": 107.83}, "sites": [["K", "2a", 0.2184, 0, 0.0592], ["K", "2a", 0.2469, 0.9916, 0.56], ["Cd", "2a", 0.2421, 0.5283, 0.808], ["Br", "2a", 0.0225, 0.2721, 0.2624], ["Br", "2a", 0.0203, 0.2583, 0.7522], ["Br", "2a", 0.4335, 0.5769, 0.6117], ["Br", "2a", 0.4442, 0.605, 0.0991]], "relaxed_in": "r²SCAN+rVV10", "starting_structure": "a guess, made by putting other elements into another crystal's structure, and relaxing or resizing it with learned potentials"}, "values": {"refractive_index_at_long_wavelengths": 1.73, "electronic_permittivity": 2.98, "refractive_index_at_589_nm": 1.76, "refractive_index_at_589_nm_by_polarisation": {"along b": 1.76, "at 6° from c": 1.76, "nearly perpendicular to the bc plane": 1.77}, "birefringence_at_long_wavelengths": 0.014, "birefringence_at_589_nm": 0.014, "abbe_number": 29, "onset_of_direct_absorption_at_1_per_μm_eV": 4.54, "onset_above_band_gap_eV": 0.05, "onset_of_direct_absorption_at_10_per_μm_eV": 5.1, "direct_absorption_at_589_nm_per_μm": 0, "efficiency_of_an_ideal_solar_cell_0.5_μm_thick_by_direct_absorption_percent": 0.0}, "ground_state": {"method": "r²SCAN+rVV10", "program": "dft", "energy_above_hull_meV_per_atom": 39, "magnetic_order": "none"}, "notes_on_the_results": {"notes": ["Every transition is moved up by 0.69 eV, which makes the least direct gap 4.49 eV, as in HSE06. That is also its band gap.", "The transition across r²SCAN+rVV10's least direct gap, at Γ, is allowed: its Kane energy 2|p|²/m is 2.02 eV, as a mean over polarisations.", "Some polarisation reaches 1 per μm at 4.50 eV, and at 4.75 eV all of them do, a spread of 0.26 eV. The first polarisation lies along b and the last at 29° from c, 90° apart.", "Up to 11 eV, the mean ε₂, smoothed by 0.1 eV, has peaks of 2.1 at 6.0 eV and 4.1 at 8.8 eV.", "Spin–orbit coupling, which is left out, narrows the least direct gap by 0.11 eV, and may move the onsets by as much.", "The remaining notes are on the crystal's structure and ground state.", "Learned potentials relaxed some other structures of this formula and put them higher, and DFT didn't calculate them, so one may still be lower."]}, "run_times": {"this_property": ["HSE06 single point with band energies (14 atoms, 18 k-points, bands at 6 k-points): 37 s on 16 vCPUs (Intel Xeon).", "r²SCAN+rVV10 single point with independent-particle optics (14 atoms, 36 k-points, 148 bands, k·p interpolation between the k-points): 2.7 min on 4 vCPUs (Intel Xeon).", "r²SCAN+rVV10 single point with independent-particle optics (14 atoms, 36 k-points, 1 k-point for the optics, 39 empty bands): 90 s on 4 vCPUs (Intel Xeon).", "Together these used 27 vCPU-minutes."]}}